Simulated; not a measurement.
{"formula": "CeVO4", "space_group": "I4_1/amd", "property": "the elastic constants, and the bulk, shear and Young's moduli", "method": {"name": "small strains, starting from the crystal as relaxed in SCAN", "program": "VASP 6.6.1", "run_in": "SCAN", "as_run": ["VASP strained the relaxed crystal, in SCAN."], "in_general": "The cell is strained slightly along each independent direction, its atoms are relaxed, and the elastic constants are read from the stresses, in the ground state's own method and magnetic order. The moduli are Hill's means for a dense polycrystal at 0 K. They say how a perfect crystal gives at first, and nothing of when it yields or breaks. Our DFT code, VASP or ABINIT gives the forces and stresses, and our own scripts fit the constants to them. Outside our DFT code they also relax the atoms, and they correct VASP's stress for its cutoff.", "caveats": ["The ground state's runs didn't search the filling of the open d or f shell, so a state of lower energy, perhaps with a gap, may have been missed."]}, "notes": ["VASP strained the relaxed crystal, in SCAN."], "caution": "Some of these results are doubtful; see the notes after them.", "structure": {"origin_choice": 2, "cell": {"a": 7.351, "c": 6.447}, "sites": [["Ce", "4a", 0, 0.75, 0.125], ["V", "4b", 0, 0.25, 0.375], ["O", "16h", 0, 0.0704, 0.2052]], "relaxed_in": "SCAN", "starting_structure": "a measured one from the Crystallography Open Database"}, "values": {"bulk_modulus_in_GPa": null, "shear_modulus_in_GPa": null, "Young's_modulus_in_GPa": null}, "notes_on_the_results": {"notes": ["Stiffness: no reliable result. The energy jumps in a strained cell, as it does where the electrons end in another state, so the stresses give no reliable elastic constants.", "A linear fit to the stresses all the same gives, in GPa, C₁₁ = 194, C₁₂ = 25.3, C₁₃ = 70.6, C₃₃ = 265, C₄₄ = 40.0, C₆₆ = 8.6 (atoms relaxed under strains of about 2%, x along a and y in the plane of a and b). Hill's mean of those gives a bulk modulus of 106 GPa and a shear modulus of 38.2 GPa. These numbers may be far off, and don't count as results."]}, "run_times": {"this_calculation": ["The learned potential PET-OMat, finite-difference Hessian to precondition DFT's relaxation, 5 runs (12 atoms): 9 to 11 s each on 4 vCPUs (AMD EPYC), summing to 51 s.", "VASP, SCAN relaxation in a fixed cell for the elastic constants, 5 runs (12 atoms, 10×10×10 k-mesh, spin-polarised): from 21 min (2 steps) to 9.7 h (20 steps) on 32 vCPUs, summing to 26 h.", "Together these used 842 vCPU-hours."]}}